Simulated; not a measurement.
{"material": "amorphous C₄₅N₂₃Si₁₇H₁₅ at 3.127 g/cm³", "family": "covalent amorphous films", "design": {"base": "C", "second": "N", "second_percent": 23, "third": "Si", "third_percent": 17, "fourth": "H", "fourth_percent": 15, "packing": 104}, "nominal_atomic_percent": {"C": 45.0, "H": 15.0, "N": 23.0, "Si": 17.0}, "method": "One cell of this glass, which learned potentials quenched from the melt and DFT then relaxed. One cell's values scatter about the glass's. Springs hindered gas molecules from forming while it was hot, and where there is Si they also hinder any O from bonding to C or H. The density is an input. So fast a quench leaves far more dangling bonds than a real film has, and the composition may really crystallise or unmix. VASP then calculated the cells in r²SCAN+rVV10 at one k-point, without spin. A cell counts as relaxed if no force is over 0.15 eV/Å. A learned potential proposes how the ions follow a strain or a field, and directions in which it slides are pinned. That can leave one cell's modulus a fifth too high. The moduli are Voigt's averages, an upper bound. Neighbours are counted within 0.4 Å of the sum of their covalent radii but not across four-membered rings, and their means are over the atoms other than hydrogen. The mean bond length averages each kind of bond's median, and leaves out bonds to hydrogen. The formation energy is from the elements' crystals and molecules, whose runs had their own cutoff and k-meshes, with no correction. The electrons' responses are plain r²SCAN's. The spectrum is of independent electrons on a finer mesh, with the empty bands raised by HSE06's shift. The index is at 633 nm, from ε∞ in a finite field, with that spectrum's dispersion. A defect's absorption can pull a cell's index below √ε∞.", "check_against_measurements": {"summary": "Against measurements on deposited films, at their measured densities, this method's mean error, and its root-mean-square error in a change, were: Young's modulus 15% high and 31% (9 cases, and 4 with no value); index 31% high and 76% (10 cases, and 7 with no value); dielectric constant κ 4% low and 23% (13 cases, and 1 with no value). Over amorphous materials of all sorts, they were 1% high and 2% for 50 bond lengths, and 1% high and 13% for 53 coordination numbers. The index did no better than predicting no change. No formation energy or thermal conductivity was compared.", "properties": {"Young's modulus": {"bar": "missed, with an error in a change of 31%, against a bar of 22% and 143% for predicting no change", "least_change_taken_as_resolved": "37%"}, "dielectric constant κ": {"bar": "missed, with an error in a change of 23%, against a bar of 15% and 40% for predicting no change", "least_change_taken_as_resolved": "27%"}, "mean bond length": {"bar": "missed, with an error in a change of 2.7% among films, against a bar of 2% and 22% for predicting no change", "least_change_taken_as_resolved": "4%"}, "mean coordination number": {"bar": "missed, with an error in a change of 13% (15% among films), against a bar of 10% and 69% for predicting no change", "least_change_taken_as_resolved": "17%"}}, "failed": {"refractive index": "an error in a change of 76%, against a bar of 3.5% and 18% for predicting no change"}}, "caution": "Some of these results are doubtful; see the notes after them.", "atoms_in_the_cell": {"C": 50, "H": 17, "N": 25, "Si": 19}, "density_g_per_cm3": 3.127, "youngs_modulus_gpa": 350.249, "mean_coordination": 3.606, "mean_bond_length_angstrom": 1.606, "formation_energy_ev_per_atom": -0.045, "pressure_gpa": 22.75, "bulk_modulus_gpa": 266.538, "shear_modulus_gpa": 136.71, "failures": [], "structure_from_the_learned_potential": {"cubic_cell_side_angstrom": 9.273, "positions_angstrom": {"C": [[7.128, 3.699, 5.273], [2.208, 4.915, 3.671], [2.405, 5.651, 8.437], [7.67, 4.89, 1.528], [8.797, 4.931, 6.197], [3.933, 5.031, 5.18], [8.533, 4.546, 0.291], [1.272, 7.017, 3.032], [0.725, 4.738, 6.981], [5.208, 6.598, 8.409], [4.682, 7.721, 4.473], [5.694, 4.266, 7.453], [1.783, 4.408, 6.044], [1.022, 5.354, 8.1], [4.111, 6.097, 1.222], [1.642, 7.38, 0.709], [3.339, 5.213, 7.398], [2.399, 6.465, 3.871], [1.432, 4.596, 2.431], [5.925, 3.404, 4.604], [3.753, 7.151, 3.458], [5.16, 5.538, 5.812], [0.006, 5.825, 9.034], [0.184, 5.792, 5.149], [6.715, 3.908, 2.153], [0.13, 3.851, 2.857], [0.674, 6.456, 0.875], [1.194, 4.563, 4.732], [3.297, 8.146, 2.518], [6.762, 4.84, 8.266], [1.943, 7.978, 2.058], [5.961, 4.368, 3.337], [0.244, 3.499, 4.318], [3.627, 4.626, 3.94], [5.62, 6.847, 5.265], [8.413, 3.821, 5.293], [2.6, 7.092, 8.798], [6.72, 5.952, 1.136], [6.32, 5.864, 9.093], [4.694, 6.376, 2.538], [4.06, 7.072, 0.102], [2.291, 6.691, 5.379], [4.211, 4.76, 1.358], [4.772, 5.511, 7.355], [0.596, 5.929, 2.223], [6.114, 6.96, 2.073], [8.627, 5.133, 2.617], [2.828, 5.414, 6.049], [4.602, 4.842, 2.855], [5.993, 4.269, 5.937]], "H": [[5.289, 8.41, 3.897], [7.963, 5.425, 6.672], [5.837, 7.434, 6.126], [9.089, 3.016, 2.245], [0.652, 2.505, 4.464], [5.786, 7.776, 1.418], [2.573, 5.138, 0.099], [6.576, 6.733, 4.771], [0.055, 3.857, 0.552], [4.164, 8.353, 5.152], [7.977, 7.365, 2.315], [1.964, 4.205, 1.579], [0.48, 7.501, 3.6], [8.71, 6.159, 4.479], [2.863, 7.546, 5.666], [8.052, 5.472, 3.446], [6.423, 5.258, 3.755]], "N": [[7.165, 7.541, 2.9], [2.034, 1.636, 2.131], [3.837, 2.262, 6.494], [6.411, 1.131, 3.29], [3.302, 9.111, 6.564], [7.86, 8.338, 0.152], [1.536, 0.203, 4.538], [7.749, 3.988, 8.546], [8.238, 9.069, 4.971], [7.853, 1.429, 7.292], [7.44, 7.866, 7.078], [2.801, 0.349, 9.086], [4.658, 2.18, 1.486], [4.157, 9.085, 2.075], [7.187, 1.619, 0.666], [2.656, 3.01, 8.965], [0.896, 6.894, 5.676], [5.425, 3.051, 8.271], [5.376, 0.163, 8.503], [0.621, 8.77, 7.315], [5.782, 0.671, 5.904], [8.877, 0.33, 2.417], [0.372, 1.415, 9.24], [3.768, 1.488, 4.191], [1.43, 1.907, 6.654]], "Si": [[3.652, 1.402, 2.559], [0.487, 8.534, 5.485], [0.239, 1.266, 7.563], [1.224, 0.328, 2.858], [1.957, 1.668, 0.425], [4.241, 3.293, 0.28], [4.584, 0.873, 7.105], [8.754, 7.557, 8.168], [7.022, 2.379, 8.465], [2.6, 3.171, 7.186], [7.558, 9.159, 3.41], [6.318, 2.198, 1.938], [7.292, 0.135, 6.311], [6.402, 8.067, 8.402], [2.326, 8.614, 7.809], [4.221, 8.936, 0.385], [5.404, 1.684, 4.605], [2.671, 1.17, 5.552], [8.434, 0.528, 0.798]]}}, "structure_relaxed_by_dft": {"cubic_cell_side_angstrom": 9.273, "positions_angstrom": {"C": [[7.137, 3.694, 5.257], [2.206, 4.944, 3.663], [2.414, 5.649, 8.44], [7.734, 4.89, 1.537], [8.801, 4.897, 6.205], [3.927, 5.025, 5.176], [8.562, 4.567, 0.287], [1.284, 7.035, 3.035], [0.727, 4.704, 6.987], [5.21, 6.579, 8.423], [4.694, 7.729, 4.512], [5.698, 4.264, 7.436], [1.791, 4.377, 6.011], [1.039, 5.351, 8.083], [4.085, 6.117, 1.222], [1.675, 7.391, 0.706], [3.345, 5.148, 7.409], [2.395, 6.487, 3.897], [1.44, 4.615, 2.407], [5.921, 3.427, 4.587], [3.744, 7.18, 3.506], [5.16, 5.537, 5.813], [0.015, 5.859, 8.998], [0.17, 5.769, 5.159], [6.707, 3.962, 2.115], [0.138, 3.856, 2.838], [0.682, 6.49, 0.862], [1.178, 4.581, 4.712], [3.323, 8.143, 2.533], [6.768, 4.821, 8.263], [1.986, 7.957, 2.061], [5.957, 4.397, 3.341], [0.257, 3.493, 4.29], [3.62, 4.61, 3.935], [5.637, 6.836, 5.26], [8.428, 3.795, 5.278], [2.612, 7.085, 8.788], [6.699, 5.87, 1.167], [6.304, 5.809, 9.102], [4.665, 6.408, 2.534], [4.058, 7.071, 0.093], [2.275, 6.687, 5.408], [4.214, 4.787, 1.344], [4.782, 5.503, 7.349], [0.604, 5.96, 2.218], [6.103, 6.937, 2.068], [8.655, 5.155, 2.624], [2.827, 5.403, 6.045], [4.588, 4.866, 2.855], [5.998, 4.262, 5.917]], "H": [[5.285, 8.436, 3.941], [7.957, 5.38, 6.675], [5.888, 7.41, 6.122], [9.08, 3.039, 2.202], [0.689, 2.504, 4.439], [5.806, 7.717, 1.348], [2.56, 5.136, 0.108], [6.58, 6.719, 4.735], [0.112, 3.894, 0.516], [4.161, 8.332, 5.218], [7.993, 7.319, 2.388], [1.981, 4.238, 1.552], [0.491, 7.543, 3.59], [8.675, 6.152, 4.516], [2.844, 7.539, 5.72], [8.056, 5.485, 3.442], [6.43, 5.276, 3.767]], "N": [[7.139, 7.56, 2.882], [2.03, 1.631, 2.131], [3.866, 2.25, 6.487], [6.417, 1.173, 3.301], [3.291, 9.11, 6.557], [7.818, 8.328, 0.151], [1.536, 0.195, 4.547], [7.769, 3.971, 8.557], [8.236, 9.078, 4.96], [7.85, 1.425, 7.3], [7.424, 7.873, 7.07], [2.76, 0.335, 9.094], [4.645, 2.197, 1.499], [4.185, 9.073, 2.081], [7.162, 1.6, 0.678], [2.654, 2.997, 8.965], [0.874, 6.879, 5.699], [5.432, 3.061, 8.287], [5.349, 0.168, 8.501], [0.603, 8.759, 7.33], [5.786, 0.666, 5.896], [8.88, 0.307, 2.411], [0.352, 1.411, 9.246], [3.752, 1.481, 4.19], [1.448, 1.907, 6.662]], "Si": [[3.652, 1.404, 2.559], [0.477, 8.517, 5.484], [0.242, 1.278, 7.562], [1.213, 0.344, 2.881], [1.939, 1.673, 0.421], [4.23, 3.304, 0.273], [4.586, 0.855, 7.091], [8.717, 7.546, 8.168], [7.034, 2.383, 8.48], [2.656, 3.221, 7.175], [7.542, 9.178, 3.407], [6.304, 2.229, 1.937], [7.294, 0.142, 6.301], [6.37, 8.065, 8.391], [2.312, 8.604, 7.798], [4.191, 8.938, 0.379], [5.381, 1.718, 4.633], [2.663, 1.178, 5.558], [8.415, 0.511, 0.793]]}}, "notes_on_the_results": {"known_limit": "A later test found that the cells of amorphous C₄₅N₂₃Si₁₇H₁₅ at 3.127 g/cm³ (a packing of 104) have partly unmixed. On average, C is 69% of the atoms in a cell's richer half and 14% in the other, where a random mix would give about 53% and 37%. The means over the cells may therefore depend on their size, and needn't be a uniform film's. "}, "run_times": ["melt and quenches on learned NEPs in LAMMPS, and an anneal on PET-MAD-S 1.6, 6 runs (111 to 114 atoms): 3,300 to 4,762 s each on 4 vCPUs (AMD EPYC, Intel Xeon).", "r²SCAN+rVV10 relaxation in VASP, 6 runs (111 to 114 atoms): 258 to 484 s each on 16 vCPUs (AMD EPYC, Intel Xeon).", "r²SCAN response to a field in VASP, 3 runs (111 to 114 atoms): 377 to 1,140 s each on 16 vCPUs (AMD EPYC, Intel Xeon).", "r²SCAN+rVV10 force constants in VASP, 3 runs (111 to 114 atoms): 444 to 512 s each on 16 vCPUs (AMD EPYC).", "r²SCAN+rVV10 elastic constants in VASP, 6 runs (111 to 114 atoms): 519 to 764 s each on 16 vCPUs (AMD EPYC, Intel Xeon).", "HSE06 levels in VASP, 4 runs (111 to 114 atoms): 53 to 99 s each on 16 vCPUs (AMD EPYC, Intel Xeon).", "r²SCAN optical spectrum in VASP, 4 runs (111 to 114 atoms): 208 to 672 s each on 16 vCPUs (AMD EPYC, Intel Xeon).", "r²SCAN response to a field in VASP, with no result: 2,629 s on 16 vCPUs (AMD EPYC)."]}